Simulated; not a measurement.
{"formula": "Sr2Co2As2N", "space_group": "C2/m", "property": "orbital make-up of the electronic states", "method": {"name": "r²SCAN, with Löwdin's projections of the states", "program": "our DFT code", "known_error": "In our tests on 61 crystals, our DFT code and VASP agreed within 0.05 eV on a centre and 1 point on a share nine times in ten, but another choice of orbitals often changes a share by 10 to 60% of itself, and typically moves a centre by 0.1 eV, or by 0.3 for an early metal's d and 0.7 for a metal's p."}, "notes": ["Our DFT code projects the states on free atoms' orbitals, made orthogonal by Löwdin's method, and our own script averages over energy, so counts and shares are approximate.", "A shell's centre is the mean energy of the middle 80% of its filled states, over all its element's atoms, and its marks are the means around their 10% and 90% points. Its count includes its share of the bonds, so a formally empty shell has one too.", "What a shell has below the lowest energy that is counted, as in the 2s bands of N, O and F, is left out, so its count can be short.", "Energies are from the Fermi level, and states are counted down to −12 eV, or −17 for As 4s. A shell may have gaps between its marks, so its centre is a mean and needn't be a level. Weight in a distant band can pull a mark far out, and the centre too.", "Densities of states are of both spins, and are converged to about 5%, except beside narrow peaks and in dips. Those at the Fermi level are averaged over about 0.1 eV, so beside a steep edge they take in its tail.", "The rest of the states lies in shells that aren't named, such as most elements' outer s, or in no orbital, as between the atoms. Most metals' empty p shells aren't projected on, so their neighbours' counts and shares take in part of that weight.", "The empty d shell of Sr is projected on for the shares, and not for the counts.", "The d shell of Sr is wide enough to take in part of the neighbours' states, so its weight at the Fermi level can be too high.", "The remaining notes are on the crystal's structure and ground state.", "r²SCAN can give a metal moments that are too large, or that the real one lacks, and can choose the wrong order."], "caution": "The crystal's structure or ground state is in some doubt; see the notes after the results.", "structure": {"cell": {"a": 11.323, "b": 3.959, "c": 7.137, "beta": 124.13}, "sites": [["Sr", "4i", 0.4455, 0, 0.6996], ["Co", "4i", 0.1767, 0, 0.0673], ["As", "4i", 0.1886, 0, 0.7411], ["N", "2a", 0, 0, 0]], "relaxed_in": "r²SCAN", "starting_structure": "a calculated one from the Alexandria database"}, "values": {"filled_shells": {"Co 3d": {"electrons_per_atom": 7.7, "centre_eV": -2.76, "lower_mark_eV": -5.1, "upper_mark_eV": -0.8}, "As 4s": {"electrons_per_atom": 1.7, "centre_eV": -11.32, "lower_mark_eV": -12.0, "upper_mark_eV": -8.6}, "As 4p": {"electrons_per_atom": 4.3, "centre_eV": -3.27, "lower_mark_eV": -4.9, "upper_mark_eV": -1.0}, "N 2p": {"electrons_per_atom": 4.4, "centre_eV": -4.55, "lower_mark_eV": -6.2, "upper_mark_eV": -1.8}}, "states_at_the_fermi_level_per_eV_per_atom": 0.39, "mean_states_per_eV_per_atom_in_ranges_from_the_fermi_level": {"−1.5 to 0 eV": 0.53, "−0.3 to 0 eV": 0.39, "0 to 0.3 eV": 0.47, "0 to 1.5 eV": 0.63}, "shares_at_the_fermi_level_percent": {"Co 3d": 55, "As 4p": 21, "Sr 4d": 11, "N 2p": 7, "As 4s": 1, "the rest": 5}, "states_at_the_fermi_level_per_eV_per_atom_of_its_element": {"Sr 4d": 0.16, "Co 3d": 0.75, "As 4s": 0.014, "As 4p": 0.29, "N 2p": 0.19}}, "ground_state": {"method": "r²SCAN", "program": "our DFT code", "energy_above_hull_meV_per_atom": 0, "magnetic_order": "antiferromagnetic"}, "notes_on_the_results": {"notes": ["Within 1.5 eV of the Fermi level the density of states, per eV and atom and averaged over about 0.1 eV, is highest (0.84) at +0.65 eV. It stays above half of that from +0.12 to +1.38 eV. Within 1.5 eV of the Fermi level it is lowest (0.28) at the upper end of that range.", "The remaining notes are on the crystal's structure and ground state.", "In its magnetic order, a distortion strains the crystal by up to 1.2% and shifts atoms by up to 0.08 Å, which is averaged out in the structure that is given."]}, "run_times": {"this_property": ["Our DFT code, r²SCAN single point with density of states, 2 runs (14 atoms, 210 k-points, 1,320-point k-mesh for the density of states, spin-polarised): 8.6 to 9.8 min each on 16 vCPUs (AMD EPYC).", "Of these, the runs added for the analysis of the shells (methods run: r²SCAN) used 2.6 vCPU-hours.", "Of these, the runs added for the analysis of the Fermi level (methods run: r²SCAN) used 2.3 vCPU-hours.", "A calculation may also rest on runs that weren't added for it."]}}